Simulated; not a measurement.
{"fragment": "CH3C", "formula": "C2H3", "covered_by": "CH3C*, 6 in the cell, or 6.0 a nm²", "face": "Rh(111)", "about": "Part of a network of reactions for the thermal atomic layer deposition of Rh on itself. The slab was cut from the crystal at rev-vdW-DF2's lattice (a = 3.811 Å), and is 6.6 Å thick, with its lowest 50% of atoms held. In rev-vdW-DF2's tests of this slab with Cl, CO and an adatom, a finer k-mesh than the energies' moved an energy of adsorption by up to 0.01 eV (0.6%), a wider cell (where the site was the same) by 0.04 eV (2.1%), and more held layers by 0.06 eV (3.0%), where the percentages are of those energies' mean size. The clean slab has no moment in rev-vdW-DF2, but r²SCAN+rVV10 has a magnetic state that is 3 meV an atom lower, which isn't used.", "method": "Plane-wave PAW DFT in our DFT code. rev-vdW-DF2 made the structures and vibrations, from starts that learned potentials proposed, and r²SCAN+rVV10, optB88-vdW and RPBE are single points on those structures. optB88-vdW is close kin to rev-vdW-DF2, so their agreement shows little. RPBE has no dispersion, so it binds large fragments too weakly, to the slab and to each other. A star marks what is adsorbed. Energies are electronic, with no zero-point energy unless they say so. PET-MAD ran with D3 dispersion. The slab is Rh64, with its lowest 32 atoms held, in a cell of 1.01 nm² by 22.5 Å, with a dipole correction. Its k-mesh is 2×2 shifted for structures and 3×3 shifted for energies, which are extrapolated from a Gaussian smearing of 0.2 eV. Each energy had a search for lower electronic states. rev-vdW-DF2's also tested for a magnet, and the other methods have spin only where it found one. In a bond or a structure the slab's atoms are marked (s) and the layer's (l), and z is from the slab's highest atom under the layer alone. Atoms count as bonded within 1.22 times the sum of their covalent radii plus 0.1 Å, and hollows of different stacking aren't told apart. Wavenumbers are with the slab held still, so by the reduced mass the stretch of a bond to one of its atoms is too low, by up to about half where that atom is much the lighter. The layer is held still too, so the stretch of a heavy atom's bond to one of its light atoms can be several times too low. The layer's copies are spectators, and whatever the equation names is added to them. Every structure has that same count, which stay whole on the slab but are arranged anew, and its energy is taken against the layer alone, as its own search arranged it, which needn't be the lowest way. What is added can squeeze the spectators into the rest of a small cell, which can cost more than on a wide face at this coverage. Only a metal atom that is added, bare or in a complex, may bond to spectators, and not if one of its ligands is their like. Any other bond to one counts as another species, and so as another step. Whether such a layer would form, or last at a process's temperature, isn't tested here.", "the_layer_alone_in_rev-vdW-DF2": {"copies_by_their_bonds": {"C to 3 Rh": 6}}, "known_errors": ["Against 9 binding energies of H, O and small molecules on Ru, Rh and Ir, derived from measurements, the mean absolute error was 0.33 eV (29% of the mean size) in rev-vdW-DF2, 0.49 (43%) in r²SCAN+rVV10, 0.33 (29%) in optB88-vdW and 0.29 (25%) in RPBE. In rev-vdW-DF2, all of them were too strong. RPBE's error is mostly that of NH₃ and two alkanes, which it binds too weakly or not at all. In rev-vdW-DF2, 7 differences between them of over 0.2 eV (0.61 on average) were 25% off, and 100% had the right sign. So rev-vdW-DF2 missed our pass mark (0.2 eV and 25%, with differences under 50% off and 85% right in sign). Trends between faces are barely tested. No measured case had a halogen, a precursor or a large ligand, or was on Mo or a compound.", "That check is of clean faces. Among spectators only two values were checked, water's binding among O on Ru and CO's barrier to burning among O on Rh (with 0.44 of a layer, against the measured 0.5), and the mean absolute error was 0.18 eV (20% of the mean size) in rev-vdW-DF2, 0.33 (37%) in r²SCAN+rVV10, 0.18 (21%) in optB88-vdW and 0.27 (30%) in RPBE. These are too few for a pass.", "A lower arrangement may exist. A fragment that is no step's reactant has seldom had such a start.", "Of 161 random states and tops on covered faces, a search twice as long from another seed found one lower by over 0.1 eV for 29 (18%), by 1.12 eV at most, and only a higher one for 25. It found one for 1 of the 2 that had none.", "In 14 random cases with no spin in the narrower cells, VASP's r²SCAN+rVV10 gave the saddles' heights over their two ends within 0.008 eV of this program's on average (1.0% of their mean size), and 0.04 eV at worst."], "search": "The learned potential PET-MAD relaxed 56 starts, and then 32 changes to the lowest. Some were set aside, as a spectator broke up (4 starts); it broke up (2 starts); it bonded to a spectator (1 start). Another learned potential relaxed the lowest again. DFT relaxed 3 of the proposed structures.", "reaction": "2 CH4(g) → CH3C* + 2.5 H2(g)", "its_energy_eV": {"covered": {"rev-vdW-DF2": 1.21, "r²SCAN+rVV10": 1.3, "optB88-vdW": 1.24, "RPBE": 2.18, "range": "0.97 eV, 65% of their mean size (0.09 eV without RPBE)", "signs": "agree"}, "clean": {"rev-vdW-DF2": 0.84, "r²SCAN+rVV10": 0.91, "optB88-vdW": 0.88, "RPBE": 1.55}}, "rise_from_the_clean_face_eV": {"rev-vdW-DF2": 0.38, "r²SCAN+rVV10": 0.39, "optB88-vdW": 0.35, "RPBE": 0.63, "range": "0.28 eV, 64% of their mean size (0.04 eV without RPBE)", "signs": "agree"}, "in_rev-vdW-DF2": {"bonded": "C to 3 Rh", "bonded_on_the_clean_face": "C to 3 Rh", "bonds_to_the_slab_Å": {"C1–Rh(s)": [1.96, 2.01, 2.02]}, "own_bonds_Å": {"C1–C2": 1.49, "C2–H3": 1.1, "C2–H4": 1.1, "C2–H5": 1.1}, "bader_charge_e": -0.24, "bader_charges_e": {"C1": -0.31, "C2": 0.03, "H3": 0.02, "H4": 0.02, "H5": 0.01}, "work_function_eV": {"the_layer_alone": 3.76, "with_it": 3.63}, "wavenumbers_cm-1": "153 174 212 374 399 482 946 952 1089 1313 1396 1398 2912 2970 2984", "to_the_nearest_spectators_Å": ["H3–H(l) 2.35", "H4–H(l) 2.67", "C1–C(l) 2.96"], "structure_Å": "C1 0.00 0.00 1.23; C2 0.03 0.32 2.69; H3 -0.91 0.82 2.98; H4 0.86 1.01 2.90; H5 0.16 -0.57 3.32; Rh(s) -1.35 -0.97 0.08; Rh(s) 1.33 -0.93 0.04; Rh(s) -0.04 1.43 -0.12; H(l) -3.08 -0.09 3.01; H(l) 2.91 2.72 2.97; C(l) -1.36 -2.63 1.23"}, "run_times": ["a search for a fragment's layers with the learned potential PET-MAD (124 atoms): 2,012 s on 16 vCPUs (AMD EPYC).", "anneals by molecular dynamics, and relaxations with a learned potential, and not DFT, 2 runs (94 to 99 atoms): 89 to 91 s each on one shared H100.", "relaxations with a learned potential, and not DFT, 3 runs (94 to 99 atoms): 1 to 2 s each on one shared H100.", "rev-vdW-DF2 relaxation of a slab in our DFT code, 11 runs (94 to 99 atoms): 40 to 297 s each on 16 vCPUs (AMD EPYC, Intel Xeon).", "rev-vdW-DF2 single point on a slab in our DFT code, with a search for lower electronic states, 4 runs (94 to 99 atoms): 53 to 383 s each on 16 vCPUs (AMD EPYC, Intel Xeon).", "a search for a fragment's poses with the learned potential PET-MAD (69 atoms): 118 s on 16 vCPUs (AMD EPYC).", "a search for a fragment's poses among spectators with the learned potential PET-MAD (99 atoms): 330 s on 16 vCPUs (Intel Xeon).", "r²SCAN+rVV10 single point on a slab in our DFT code, with a search for lower electronic states, 2 runs (94 to 99 atoms): 133 to 163 s each on 16 vCPUs (AMD EPYC).", "optB88-vdW single point on a slab in our DFT code, with a search for lower electronic states, 2 runs (94 to 99 atoms): 43 to 138 s each on 16 vCPUs (AMD EPYC, Intel Xeon).", "RPBE single point on a slab in our DFT code, with a search for lower electronic states, 2 runs (94 to 99 atoms): 45 to 83 s each on 16 vCPUs (AMD EPYC, Intel Xeon).", "rev-vdW-DF2 force constants of an adsorbate by finite differences in our DFT code (99 atoms): 366 s on 16 vCPUs (AMD EPYC)."]}